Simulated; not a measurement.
{"formula": "LuNi2B2C", "space_group": "I4/mmm", "property": "electron–phonon coupling and superconductivity", "method": {"name": "Harmonic phonons and their coupling to the electrons by linear response in r²SCAN, without spin–orbit coupling, and then the isotropic Eliashberg equations, with an assumed μ* of 0.13, the conventional value (arXiv:cond-mat/9604124), which we take at the phonons' root mean square energy", "program": "dft", "known_error": "In our tests on 39 superconductors it gave 0.3 to 5.5 times the measured transition temperature, and typically 1.3 times, on 20 its λ was typically 1.5 times the value inferred from experiment, and a few metals that hardly superconduct, or don't, got transitions of up to 12 K."}, "notes": ["The mesh of phonons stands for a supercell 14 Å wide. The electrons' smearing of 0.4 eV, with which the phonons were calculated, can hide a weak charge-density wave. For the sums over the Fermi surface, the phonons and their coupling were interpolated onto a much denser mesh.", "In our test, V and two compounds of Ni got three to five times their measured transitions, and other crystals that are rich in V, Cr or Ni may too.", "Our own script gets the gap at 0 K, which is Δ and not 2Δ, from the isotropic transition by Mitrović's fit, the coherence length from that gap, and the penetration depth from λ and the plasma energy, as means over directions for a crystal without defects."], "caution": "Some of these results are doubtful; see the notes after them.", "structure": {"cell": {"a": 3.439, "c": 10.55}, "sites": [["Lu", "2a", 0, 0, 0], ["Ni", "4d", 0, 0.5, 0.25], ["B", "4e", 0, 0, 0.3589], ["C", "2b", 0, 0, 0.5]], "relaxed_in": "r²SCAN", "starting_structure": "a calculated one from the Materials Project"}, "values": {"electron_phonon_coupling_lambda": 1.15, "lambda_by_the_element_that_moves": {"Lu": 0.28, "Ni": 0.48, "B": 0.26, "C": 0.13}, "three_lowest_branches_share_of_lambda_percent": 41, "most_strongly_coupled_share_of_the_zone_that_gives_half_of_lambda_percent": 33, "superconducting_temperature_K": 19, "superconducting_temperature_at_other_mu_star_K": {"0.10": 23, "0.16": 16}, "superconducting_temperature_anisotropic_K": 22, "superconducting_temperature_by_mcmillans_formula_K": 20, "superconducting_temperature_by_allen_and_dynes_formula_K": 22, "superconducting_gap_meV": 3.3, "gap_spread_percent": 83, "london_penetration_depth_nm": 60, "coherence_length_nm": 12, "sommerfeld_coefficient_with_phonon_enhancement_mJ_per_K2_per_mol_of_formula_units": 18, "states_of_both_spins_at_fermi_level_per_eV_per_atom": 0.58, "plasma_energy_eV": 4.8, "root_mean_square_fermi_speed_1e6_m_per_s": 0.4, "coupling_weighted_logarithmic_mean_phonon_energy_meV": 23, "coupling_weighted_root_mean_square_phonon_energy_meV": 38, "lambda_times_mean_square_phonon_energy_meV2": 1600, "phonon_energy_below_which_half_of_lambda_lies_meV": 19, "highest_phonon_energy_meV": 160}, "measured": ["The measured resistivity is 46.8 μΩ cm, in the basal plane, at room temperature, on a single crystal (quoted by Bhatnagar et al., Physical Review B, 1997).", "The measured superconducting critical temperature is 16.6 K (Lai et al., Physical Review B, 1995).", "The measured Sommerfeld coefficient is 20.6 mJ/K² per mole of formula units, at low temperatures, by heat capacity in 9 T, on a polycrystal (Manalo et al., arXiv:cond-mat/9911305, 1999).", "A measured resistivity includes scattering by defects, and in a magnet by spins.", "A measured coefficient includes the enhancement of the electrons' mass by phonons and by spin fluctuations.", "Measured: Sommerfeld coefficient 3.25 mJ/(K²·mol of atoms) (single crystal).", "Measured: Sommerfeld coefficient 3.43 mJ/(K² mol of atoms) (at low temperatures, by heat capacity in 9 T, on a polycrystal).", "Measured: electron–phonon coupling constant 1.14 (single crystal, by McMillan's formula, from Tc and the Debye temperature).", "Measured: plasma energy 4 eV (single crystal).", "Measured: superconducting temperature 16 K (approximate).", "Measured: superconducting temperature 16.5 K (single crystal).", "Measured: superconducting temperature 16.1 K."], "ground_state": {"method": "r²SCAN", "program": "dft", "energy_above_hull_meV_per_atom": 0, "magnetic_order": "none"}, "notes_on_the_results": {"notes": ["The density of states is averaged over much less than 0.1 eV, and a mean over that range differs from it.", "The anisotropic transition temperature is from equations that let the gap vary over the Fermi surface, and follow the density of states away from the Fermi level. At a quarter of that temperature, the middle 90% of the states at the Fermi level have gaps of 1.68 to 4.58 meV, a spread of 83% of their mean.", "With an eighth of the points on the mesh for the Fermi surface, λ comes out within 1%, and the transition 0.3 K higher. The density of states on the mesh for the Fermi surface is 4% above the converged one, so λ is probably about as much too high. The figure that is given for the states at the Fermi level is the converged one, and not the mesh's. The phonons' own mesh wasn't refined. At q = (0.5, 0, 0.5) in the reciprocal axes of the cell that is given, where a distortion would double the primitive cell, the phonons are merely interpolated, so an instability there could be missed.", "The Fermi level lies on a narrow peak, where the density of states is 27% above its mean over about 0.2 eV either way. The smeared phonons don't feel that peak, and scattering would wash it out, so λ may be too high. Spin fluctuations are left out, and if they are strong here they would lower the transition, or remove it."]}, "run_times": {"this_property": ["r²SCAN single point, 2 runs (6 atoms): 3 s (147 k-points) and 7 s (1,600 k-points) on 4 vCPUs (AMD EPYC 9R45).", "r²SCAN relaxation (6 atoms, 576 k-points, 4 steps): 10 s on 4 vCPUs (Intel Xeon 6975P-C).", "r²SCAN DFPT electron–phonon coupling with its ground state, Boltzmann resistivity and Eliashberg equations (6 atoms, 256 k-points, 32-point q-mesh, 6,912-point fine k- and q-mesh): 21 min on 16 vCPUs (AMD EPYC).", "Together these used 5.7 vCPU-hours."]}}